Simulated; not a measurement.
{"formula": "SrCrSn(PO4)3", "space_group": "R-3", "property": "orbital make-up of the electronic states", "method": {"name": "r²SCAN+U (U = 1 eV on Cr), with Löwdin's projections of the states", "program": "our DFT code", "known_error": "In our tests on eleven compounds of Cr to Ni, VASP's U, which acts on other orbitals than our DFT code's, gave the d states 1 to 9 points more of the valence edge, in one made the lowest empty state another band's, and moved the d states' centre up by up to 0.4 eV and the anion's p down by up to 0.6 in the five where those were compared, while another choice of orbitals often changes a share by 10 to 60% of itself."}, "notes": ["Our DFT code projects the states on free atoms' orbitals, made orthogonal by Löwdin's method, and our own script averages over energy, so counts and shares are approximate.", "A shell's centre is the mean energy of the middle 80% of its filled states, over all its element's atoms, and its marks are the means around their 10% and 90% points. Its count includes its share of the bonds, so a formally empty shell has one too.", "What a shell has below the lowest energy that is counted, as in the 2s bands of N, O and F, is left out, so its count can be short.", "Energies are from the valence-band top, and states are counted down to −12 eV, or −17 for Sn 5s. A shell may have gaps between its marks, so its centre is a mean and needn't be a level. Weight in a distant band can pull a mark far out, and the centre too.", "The U lowers the filled states of the shell that it acts on and raises the empty ones, so these figures depend on its size.", "The shares of the highest filled and the lowest empty state are means over any states that are degenerate with them. Those within 0.3 eV can differ, since a flatter band nearby can outweigh that state.", "The rest of the states lies in shells that aren't named, such as most elements' outer s, or in no orbital, as between the atoms. Most metals' empty p shells aren't projected on, so their neighbours' counts and shares take in part of that weight.", "The empty d shell of Sr is projected on for the shares, and not for the counts.", "The d shell of Sr is wide enough to take in part of the neighbours' states, so its weight in the filled states can be too high.", "These states are calculated without spin–orbit coupling, which would split Sn 5p.", "The remaining notes are on the crystal's structure and ground state.", "In our tests on oxides, the gap in r²SCAN with a U missed measured ones by 0.5 eV on average, and was about as often too wide as too narrow.", "r²SCAN+U can choose the wrong magnetic order, or give one to a crystal that really has none."], "structure": {"cell": {"a": 8.344, "c": 22.941}, "sites": [["Sr", "3a", 0, 0, 0], ["Sr", "3b", 0, 0, 0.5], ["Cr", "6c", 0, 0, 0.1511], ["Sn", "6c", 0, 0, 0.352], ["P", "18f", 0.004, 0.2916, 0.7522], ["O", "18f", 0.0174, 0.2145, 0.6924], ["O", "18f", 0.0273, 0.8308, 0.5881], ["O", "18f", 0.0703, 0.8489, 0.1986], ["O", "18f", 0.0706, 0.8629, 0.9049]], "relaxed_in": "r²SCAN+U (U = 1 eV on Cr)", "starting_structure": "a calculated one from the Open Quantum Materials Database"}, "values": {"filled_shells": {"Cr 3d": {"electrons_per_atom": 4.0, "centre_eV": -1.85, "lower_mark_eV": -5.7, "upper_mark_eV": 0.0}, "Sn 5s": {"electrons_per_atom": 0.6, "centre_eV": -9.0, "lower_mark_eV": -10.3, "upper_mark_eV": -4.3}, "Sn 5p": {"electrons_per_atom": 0.9, "centre_eV": -6.47, "lower_mark_eV": -8.8, "upper_mark_eV": -3.1}, "P 3p": {"electrons_per_atom": 1.0, "centre_eV": -5.57, "lower_mark_eV": -7.2, "upper_mark_eV": -2.9}, "O 2p": {"electrons_per_atom": 5.1, "centre_eV": -3.34, "lower_mark_eV": -7.0, "upper_mark_eV": -1.1}}, "shares_within_0.3_eV_of_the_valence_band_top_percent": {"Cr 3d": 57, "O 2p": 38, "P 3p": 1, "the rest": 3}, "shares_within_0.3_eV_of_the_conduction_band_bottom_percent": {"Cr 3d": 66, "O 2p": 16, "Sn 5s": 2, "P 3p": 2, "the rest": 13}, "shares_of_the_highest_filled_state_percent": {"Cr 3d": 55, "O 2p": 40, "P 3p": 1, "the rest": 3}, "shares_of_the_lowest_empty_state_percent": {"Cr 3d": 58, "O 2p": 13, "Sn 5s": 9, "P 3p": 3, "the rest": 16}}, "ground_state": {"method": "r²SCAN+U", "program": "our DFT code", "energy_above_hull_meV_per_atom": 3, "magnetic_order": "antiferromagnetic"}, "run_times": {"this_property": ["Our DFT code, r²SCAN+U single point with density of states, 2 runs (36 atoms, 4×4×4 k-mesh, 8×8×8 k-mesh for the density of states, spin-polarised): 3.5 to 4.5 min each on 16 vCPUs (AMD EPYC).", "Of these, the runs added for the analysis of the shells (methods run: r²SCAN+U) used 55 vCPU-minutes.", "Of these, the runs added for the analysis of the band edges (methods run: r²SCAN+U) used 73 vCPU-minutes.", "A calculation may also rest on runs that weren't added for it."]}}